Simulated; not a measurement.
{"formula": "Ca2MnAu4Ga3", "space_group": "P-4m2", "property": "plasma frequency and Fermi velocity", "method": {"name": "r²SCAN", "program": "The DFT code and BoltzTraP2 26.3.1", "known_error": "In our tests on 28 metals, its plasma frequencies missed the measured ones by 13% in the median and were mostly too high, most of all in the magnets Fe and FeSn, at 1.7 and 2.6 times the measured."}, "notes": ["BoltzTraP2 interpolated the bands from 840 irreducible k-points. The sums over the Fermi surface are at 300 K, without spin–orbit coupling. The plasma frequency is Drude's, unscreened. All electrons are taken to have one mean free path λ, which isn't calculated. Correlations that make electrons heavier are left out.", "These are the figures of the magnetic order that is given, and can change much with that order.", "The remaining notes are on the crystal's structure and ground state.", "r²SCAN can give a metal moments that are too large, or that the real one lacks, and can choose the wrong order."], "structure": {"cell": {"a": 4.333, "c": 10.879}, "sites": [["Ca", "2g", 0, 0.5, 0.2562], ["Mn", "1a", 0, 0, 0], ["Au", "1c", 0.5, 0.5, 0.5], ["Au", "1d", 0, 0, 0.5], ["Au", "2g", 0, 0.5, 0.8598], ["Ga", "1b", 0.5, 0.5, 0], ["Ga", "2g", 0, 0.5, 0.6304]], "relaxed_in": "r²SCAN", "starting_structure": "a calculated one from the Alexandria database"}, "values": {"plasma_frequency_eV": 3.59, "rms_fermi_velocity_1e5_m_per_s": 5.06, "resistivity_times_mean_free_path_1e-16_ohm_m2": 21.0, "lowest_plasma_frequency_eV": 2.36, "highest_plasma_frequency_eV": 4.07, "resistivity_times_mean_free_path_along_best_axis_1e-16_ohm_m2": 16.8, "resistivity_times_mean_free_path_along_worst_axis_1e-16_ohm_m2": 43.0}, "ground_state": {"method": "r²SCAN", "program": "dft", "energy_above_hull_meV_per_atom": 42, "magnetic_order": "antiferromagnetic"}, "notes_on_the_results": {"notes": ["The plasma frequency is 4.07 eV in the ab plane and 2.36 along c, with a root mean square of 3.59. On their own k-mesh, these sums have 0.39 states per eV and atom at the Fermi level.", "The resistivity times λ is 16.8 × 10⁻¹⁶ Ω m² in the ab plane and 43.0 along c, with a harmonic mean of 21.0."]}, "run_times": {"this_property": ["r²SCAN single point with band energies, 10 runs (20 atoms, 256 k-points, spin-polarised): from 53 s (bands at 30 k-points) to 6.2 min (bands at 420 k-points) on 16 vCPUs, summing to 40 min.", "BoltzTraP2, band interpolation and Boltzmann transport, 5 runs (20 atoms, 18 bands): from 4 s (30 irreducible k-points) to 11 s (840 irreducible k-points) on 4 vCPUs (Intel Xeon), summing to 37 s.", "Together these used 11 vCPU-hours."]}}